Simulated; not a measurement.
{"material": "Fm-3m Pt(111) on P6₃/mmc Ti₃SiC₂(0001)", "family": "joints between two conductors", "design": {"substrate": "Ti3SiC2", "film": "Pt", "fit": 1}, "method": "One abrupt interface between two stoichiometric slabs in vacuum, at 0 K, with the film strained to the substrate. Indices are on the axes of each space group's standard setting. Each crystal was relaxed beforehand in r²SCAN+rVV10 in VASP. The learned potential PET-MAD ranked its faces and endings, and with D3 chose the arrangement, and but for magnetic metals and some other magnets set the film's thinning and inner displacements and each slab's far face, which DFT holds as they are. r²SCAN+rVV10 in our DFT code (PAW, 480 eV, dipole correction) relaxed up to 6 Å on each side of the interface, and the same atoms of each slab alone, for up to three pairs of endings. The values are those of the pair with the highest work of separation less the cost of its two cuts, which is the potential's less what the bare slabs gain in DFT.", "check_against_measurements": {"summary": "The works were compared with published values for 30 pairs. The 6 pairs of solid elements, whose values rest on estimated surface energies, were 0.27 J/m² off (root mean square), but the 24 of a metal on a carbide, nitride or boride, mostly measured as liquid drops and then raised by 28% (the median by which the solid metals' calculated surface energies exceed their liquids' measured surface tensions), were 1.3 J/m² too high on average, and their differences hardly beat predicting none (1.15 against 1.26 J/m²). The work functions of 41 faces, nearly all of elements, were 0.31 eV off, and 0.11 eV too low on average. Works between other compounds, and the distance, are unchecked. About a fifth of the library was added after this comparison: most of its magnets, ordered alloys and semimetals, every crystal of over 24 atoms, and those with Pr, Nd or a noble gas.", "properties": {"work of separation": {"bar": "missed, with an error in a change of 1.18 J/m², against a bar of 0.45 and 1.44 for predicting no change", "least_change_taken_as_resolved": "1.45 J/m²"}, "contact potential": {"bar": "missed, with an error in a change of 0.41 eV, against a bar of 0.30 and 0.82 for predicting no change", "least_change_taken_as_resolved": "0.45 eV"}}}, "warnings": ["Nothing tests how far the two crystals would react in time, or whether this interface could be grown. Other faces, endings or oxygen contents can give very different values."], "caution": "Some of these results are doubtful; see the notes after them.", "substrate": {"formula": "Ti3SiC2", "space_group": "P6_3/mmc", "lattice_lengths_A": [3.066, 3.066, 17.651], "face": "(0001)", "cells_in_the_ending": 1, "outer_planes_before_relaxing": "Ti, C at 1.1 Å, Ti at 2.4 Å", "on_the_relaxed_bare_face": "each element's outermost atom lies at a depth of 0.0 Å for Ti, 1.0 Å for C and 6.7 Å for Si", "bare_work_function_eV": 4.83}, "film": {"formula": "Pt", "space_group": "Fm-3m", "lattice_lengths_A": [3.935, 3.935, 3.935], "face": "(111)", "cells_in_the_ending": 1, "outer_planes_before_relaxing": "Pt, Pt at 2.3 Å", "note": "The lattice lengths are the unstrained crystal's, and the bare levels the strained film's.", "bare_work_function_eV": 5.81}, "fit": "4 cells of Pt(111) on 3 of Ti₃SiC₂(0001), with [1-10] along [1-100], in 24.4 Å² and 60 atoms; the film is strained by −4.6% and −4.6% in the plane and +6.1% along its normal", "values": {"work_of_separation_J_per_m2": 6.1, "shortest_distance_across_A": 2.47, "contact_potential_eV": 0.98}, "standard_errors": {}, "definitions": {"work_of_separation_J_per_m2": "The energy to part the interface into two relaxed slabs, with the film still strained.", "shortest_distance_across_A": "The shortest distance between an atom of the substrate and one of the film.", "contact_potential_eV": "The film's work function less the substrate's, on the bare faces that join."}, "search": ["the learned potential PET-MAD, with D3's dispersion, relaxed 32 placings of 2 pairs of endings, and has a work of separation of 6.31 J/m² for this one", "Ti₃SiC₂ ends, before relaxing and in one cell of its face, in Ti, C at 1.1 Å, Ti at 2.4 Å"], "other_endings": ["in the same DFT with Ti₃SiC₂ ending in Si, Ti at 2.0 Å, which ranks 0.76 J/m² behind: contact potential +0.75 eV and work of separation 5.31 J/m², with a bare work function of 5.06 eV for Ti₃SiC₂ and Pt–Si nearest across (its joined cell's furthest atom, of Pt, moved 1.23 Å; less sure, for a rearranged joined cell and a rearranged bare slab)"], "bonding": "shortest distance across 2.47 Å (Pt–Ti, the film's atom first); contacts within 1.17 times their covalent radii and 0.7 Å of both atoms' shortest: Pt–Ti 28.7 per nm² at 2.47–2.69 Å", "structure": {"cell_A": [[0.0, 5.311, 0.0], [-4.599, -2.655, 0.0], [0.0, 0.0, 44.8]], "symbols": "Si Ti C Ti C Ti Si Ti C Ti C Ti Si Ti C Ti C Ti Si Ti C Ti C Ti Si Ti C Ti C Ti Si Ti C Ti C Ti Pt Pt Pt Pt Pt Pt Pt Pt Pt Pt Pt Pt Pt Pt Pt Pt Pt Pt Pt Pt Pt Pt Pt Pt", "substrate_atoms": 36, "positions_from_the_learned_potential_A": [[-3.06, 0.01, 7.28], [-3.07, 1.77, 9.42], [-1.53, 0.88, 10.54], [-3.07, 0.0, 11.82], [-3.07, 1.77, 13.1], [-1.53, 0.89, 14.21], [-3.07, 0.0, 16.24], [-1.53, 0.89, 18.26], [-3.07, 1.77, 19.36], [-3.06, 0.0, 20.65], [-1.53, 0.89, 21.95], [-3.06, 1.77, 23.04], [-4.59, -2.65, 7.28], [-4.6, -0.88, 9.42], [-3.07, 3.54, 10.54], [-4.6, -2.65, 11.82], [-4.6, -0.89, 13.1], [-3.07, -1.77, 14.21], [0.0, 0.0, 16.24], [-3.07, -1.77, 18.26], [-0.0, 1.77, 19.37], [-0.0, 5.31, 20.65], [-3.07, -1.77, 21.95], [-0.01, 1.77, 23.01], [-1.53, 2.66, 7.28], [-1.53, -0.88, 9.42], [-4.6, 0.88, 10.54], [-1.53, 2.66, 11.82], [-1.53, 4.43, 13.1], [0.0, 3.54, 14.21], [-1.53, 2.66, 16.24], [0.0, 3.54, 18.26], [-1.53, 4.42, 19.36], [-1.54, 2.66, 20.64], [-4.6, 0.88, 21.95], [-1.53, 4.43, 23.05], [-2.36, 0.63, 37.52], [-3.12, 1.96, 35.06], [-1.59, -0.69, 32.66], [-2.67, 1.17, 30.24], [-3.75, 3.03, 27.8], [-4.56, 1.79, 25.24], [-2.36, 3.29, 37.52], [-3.12, -0.7, 35.06], [-1.59, 1.96, 32.66], [-2.67, -1.48, 30.24], [-3.74, 0.38, 27.81], [-4.56, -0.88, 25.46], [-0.06, 1.96, 37.52], [-0.82, 3.29, 35.06], [-3.88, -2.02, 32.66], [-0.37, 2.5, 30.26], [-1.45, 4.36, 27.78], [-2.25, 3.1, 25.23], [-0.06, 4.62, 37.52], [-0.82, 0.63, 35.06], [-3.88, 0.64, 32.66], [-0.37, -0.16, 30.24], [-1.45, 1.7, 27.81], [-2.27, 0.45, 25.24]], "relaxed_positions_A": [[-3.06, 0.01, 7.28], [-3.07, 1.77, 9.42], [-1.53, 0.88, 10.54], [-3.07, 0.0, 11.82], [-3.07, 1.77, 13.1], [-1.53, 0.89, 14.21], [-3.07, 0.0, 16.24], [-1.53, 0.89, 18.26], [-3.07, 1.77, 19.37], [-3.07, 0.0, 20.63], [-1.53, 0.89, 21.93], [-3.07, 1.77, 23.02], [-4.59, -2.65, 7.28], [-4.6, -0.88, 9.42], [-3.07, 3.54, 10.54], [-4.6, -2.65, 11.82], [-4.6, -0.89, 13.1], [-3.07, -1.77, 14.21], [0.0, 0.0, 16.24], [-3.07, -1.77, 18.26], [-0.0, 1.77, 19.36], [-0.0, 5.31, 20.63], [-3.08, -1.76, 21.94], [-0.01, 1.77, 23.02], [-1.53, 2.66, 7.28], [-1.53, -0.88, 9.42], [-4.6, 0.88, 10.54], [-1.53, 2.66, 11.82], [-1.53, 4.43, 13.1], [0.0, 3.54, 14.21], [-1.53, 2.66, 16.24], [0.0, 3.54, 18.26], [-1.54, 4.43, 19.37], [-1.54, 2.66, 20.63], [-4.61, 0.87, 21.93], [-1.54, 4.42, 23.02], [-2.23, 0.68, 37.55], [-2.99, 2.0, 35.1], [-1.46, -0.65, 32.7], [-2.61, 1.18, 30.27], [-3.76, 3.03, 27.81], [-4.58, 1.78, 25.22], [-2.23, 3.33, 37.55], [-2.99, -0.65, 35.1], [-1.46, 2.01, 32.7], [-2.61, -1.48, 30.26], [-3.76, 0.38, 27.84], [-4.57, -0.89, 25.49], [0.07, 2.01, 37.55], [-0.69, 3.33, 35.1], [-3.76, -1.97, 32.7], [-0.31, 2.51, 30.28], [-1.46, 4.35, 27.78], [-2.26, 3.08, 25.21], [0.07, 4.66, 37.55], [-0.69, 0.68, 35.1], [-3.76, 0.68, 32.7], [-0.31, -0.15, 30.26], [-1.47, 1.7, 27.83], [-2.29, 0.43, 25.23]], "largest_force_eV_per_A": 0.027}, "notes_on_the_results": {"warnings": ["The joined cell has rearranged, moving an atom of Pt in Pt by 1.4 Å, and another search could end elsewhere.", "Alone, the slab of Pt has rearranged, moving an atom of Pt by 1.4 Å, much as in the joined cell. Its bare levels are that slab's, and the work is measured against it.", "In the joined cell, through much of the slab of Pt, some distances between neighbours have changed by about 0.5 Å beyond any strain, so it may no longer have the structure that is named."]}, "run_times": ["structure search with the learned potential PET-MAD and D3 (60 atoms): 118 s on 16 vCPUs (AMD EPYC).", "r²SCAN+rVV10 relaxation of a slab in our DFT code, 5 runs (24 to 60 atoms): 35 to 205 s each on 16 vCPUs (AMD EPYC, Intel Xeon).", "r²SCAN+rVV10 single point of a slab in our DFT code, 5 runs (24 to 60 atoms): 39 to 180 s each on 16 vCPUs (AMD EPYC)."]}